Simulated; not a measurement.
{"series": "Hf0.5Zr0.5O2 with 4 X on cation sites and 2 anion vacancies, in a cell of 32 formula units, as a (001) film at +2% strain", "what_changes": "the element X", "about": "These values are gathered from the members' own records, and the series may have further members that aren't given here. A pair of members is compared in the methods that have both. The methods disagree on it if two put it in opposite orders, each by more than any stated margin, and it's otherwise too close to tell if one is within that margin. Signs are counted likewise. A percentage is null where the mean size is within the margin. Agreement between methods doesn't show that they're right.", "quantities": [{"quantity": "the monoclinic (P2₁/c) phase's energy over that of the polar phase in the film's named orientation, in meV per formula unit", "methods_and_checks": ["DFT, from structures that the learned potential PET-MAD proposed. Each semilocal functional has its own relaxations, and any other method is a single point on those of r²SCAN+rVV10. A film is a bulk cell, strained from its own composition's stress-free polar phase. This phase takes its lowest orientation on that plane in r²SCAN+rVV10, while the polar one that it's set against isn't turned. The other methods mostly keep that orientation, which needn't be their lowest. The nearest checks against measurements follow, for r²SCAN+rVV10. The tetragonal phase's energy over the monoclinic's at 0 K, against the heats of that change in hot HfO2 and ZrO2: 28% too high on 2 values (mark 30%); the change is 98% off. This missed our marks. Whether the dopants with which one lab found a high remanent polarisation (Y, La, Sr, Ba, Nd, Sm and Er) favour polar over monoclinic HfO2, at 6.25%, more than those with a low one (Al, Ga, In, Mg, Co and Ni): 42 of 42 pairs go the right way. This met our marks. The order within either group wasn't tested. Which way HfO2's phases move with more Y, Sr, Ba, Mg or Ce, against experiment: 5 of 6 go the right way. This met our marks. The wrong one is Mg's."], "members": [{"member": "Al", "note": "No value, as the polar phase relaxed to a structure nearer to the tetragonal phase."}, {"member": "Y", "note": "The polar phase isn't kept in r²SCAN.", "PBEsol": -58.8, "LDA": -46.9, "HSE06": -67.8}, {"member": "La", "note": "Its own record lists a doubt. The cell that is listed as the polar phase is strongly distorted, and lies 31% of the way to the tetragonal phase.", "r²SCAN": -40.4, "PBEsol": -39.9, "LDA": -27.3, "HSE06": -47.8}, {"member": "Gd", "note": "The polar phase isn't kept in r²SCAN.", "PBEsol": -55.0, "LDA": -43.6, "HSE06": -62.2}, {"member": "Ga", "note": "The polar phase isn't kept in r²SCAN and PBEsol. Its own record lists a doubt. The cell that is listed as the polar phase is strongly distorted, and lies 28% of the way to the tetragonal phase.", "LDA": -67.3, "HSE06": -79.1}, {"member": "Sc", "r²SCAN": -81.1, "PBEsol": -79.9, "LDA": -66.3, "HSE06": -89.4}]}, {"quantity": "the tetragonal (P4₂/nmc) phase's energy over that of the polar phase in the film's named orientation, in meV per formula unit", "methods_and_checks": ["DFT, from structures that the learned potential PET-MAD proposed. Each semilocal functional has its own relaxations, and any other method is a single point on those of r²SCAN+rVV10. A film is a bulk cell, strained from its own composition's stress-free polar phase. This phase takes its lowest orientation on that plane in r²SCAN+rVV10, while the polar one that it's set against isn't turned. The other methods mostly keep that orientation, which needn't be their lowest. The nearest checks against measurements follow, for r²SCAN+rVV10. The tetragonal phase's energy over the monoclinic's at 0 K, against the heats of that change in hot HfO2 and ZrO2: 28% too high on 2 values (mark 30%); the change is 98% off. This missed our marks. Whether the dopants with which one lab found a high remanent polarisation (Y, La, Sr, Ba, Nd, Sm and Er) favour polar over monoclinic HfO2, at 6.25%, more than those with a low one (Al, Ga, In, Mg, Co and Ni): 42 of 42 pairs go the right way. This met our marks. The order within either group wasn't tested. Which way HfO2's phases move with more Y, Sr, Ba, Mg or Ce, against experiment: 5 of 6 go the right way. This met our marks. The wrong one is Mg's."], "members": [{"member": "Al", "note": "No value, as the polar phase relaxed to a structure nearer to the tetragonal phase."}, {"member": "Y", "note": "The polar phase isn't kept in r²SCAN. Its own record lists a doubt. The cell that is listed as tetragonal is so only on average. It has distorted with the cell's own period, and only 38% of the Hf and Zr that could have eight bonds keep them. An undistorted tetragonal phase would lie higher.", "LDA": 8.3, "HSE06": 12.4}, {"member": "La", "note": "Its own record lists a doubt. The cell that is listed as the polar phase is strongly distorted, and lies 31% of the way to the tetragonal phase. The cell that is listed as tetragonal is so only on average. It has distorted with the cell's own period, and only 24% of the Hf and Zr that could have eight bonds keep them. An undistorted tetragonal phase would lie higher.", "r²SCAN+rVV10": 0.0, "r²SCAN": 3.1, "PBEsol": -0.2, "LDA": -9.5, "HSE06": 1.7}, {"member": "Gd", "note": "The polar phase isn't kept in r²SCAN. Its own record lists a doubt. The cell that is listed as tetragonal is so only on average. It has distorted with the cell's own period, and only 24% of the Hf and Zr that could have eight bonds keep them. An undistorted tetragonal phase would lie higher.", "PBEsol": 10.7, "LDA": 3.8, "HSE06": 13.4}, {"member": "Ga", "note": "The polar phase isn't kept in r²SCAN and PBEsol. Its own record lists a doubt. The cell that is listed as the polar phase is strongly distorted, and lies 28% of the way to the tetragonal phase. The cell that is listed as tetragonal is so only on average. It has distorted with the cell's own period, and only 33% of the Hf and Zr that could have eight bonds keep them. An undistorted tetragonal phase would lie higher.", "LDA": -17.6, "HSE06": -13.6}, {"member": "Sc", "note": "No value, as the tetragonal phase distorted past our own limits for counting it as that phase."}]}, {"quantity": "the best-oriented polar phase's energy over that of the polar phase in the film's named orientation, in meV per formula unit", "methods_and_checks": ["DFT, from structures that the learned potential PET-MAD proposed. Each semilocal functional has its own relaxations, and any other method is a single point on those of r²SCAN+rVV10. A film is a bulk cell, strained from its own composition's stress-free polar phase. This phase takes its lowest orientation on that plane in r²SCAN+rVV10, while the polar one that it's set against isn't turned. The other methods mostly keep that orientation, which needn't be their lowest. The nearest checks against measurements follow, for r²SCAN+rVV10. The tetragonal phase's energy over the monoclinic's at 0 K, against the heats of that change in hot HfO2 and ZrO2: 28% too high on 2 values (mark 30%); the change is 98% off. This missed our marks. Whether the dopants with which one lab found a high remanent polarisation (Y, La, Sr, Ba, Nd, Sm and Er) favour polar over monoclinic HfO2, at 6.25%, more than those with a low one (Al, Ga, In, Mg, Co and Ni): 42 of 42 pairs go the right way. This met our marks. The order within either group wasn't tested. Which way HfO2's phases move with more Y, Sr, Ba, Mg or Ce, against experiment: 5 of 6 go the right way. This met our marks. The wrong one is Mg's."], "members": [{"member": "Al", "note": "No value, as the polar phase relaxed to a structure nearer to the tetragonal phase."}, {"member": "Y", "note": "The polar phase isn't kept in r²SCAN.", "r²SCAN+rVV10": -16.2, "PBEsol": -15.1, "LDA": -15.2, "HSE06": -14.3}, {"member": "La", "note": "Its own record lists a doubt. The cell that is listed as the polar phase is strongly distorted, and lies 31% of the way to the tetragonal phase. The cell that is listed as the best-oriented polar phase is strongly distorted, and lies 26% of the way to the tetragonal phase.", "r²SCAN": -11.7, "PBEsol": -11.2, "LDA": -11.7, "HSE06": -10.1}, {"member": "Gd", "note": "The polar phase isn't kept in r²SCAN.", "r²SCAN+rVV10": -16.4, "PBEsol": -15.2, "LDA": -15.5, "HSE06": -14.1}, {"member": "Ga", "note": "The polar phase isn't kept in r²SCAN and PBEsol. Its own record lists a doubt. The cell that is listed as the polar phase is strongly distorted, and lies 28% of the way to the tetragonal phase.", "LDA": -13.7, "HSE06": -12.7}, {"member": "Sc", "r²SCAN+rVV10": -14.7, "r²SCAN": -14.1, "PBEsol": -13.4, "LDA": -13.5, "HSE06": -12.9}]}, {"quantity": "the polar phase's gap, in eV", "methods_and_checks": ["DFT, from structures that the learned potential PET-MAD proposed. Each semilocal functional has its own relaxations, and any other method is a single point on those of r²SCAN+rVV10. A film is a bulk cell, strained from its own composition's stress-free polar phase. The gap counts a defect's level. The nearest checks against measurements follow. The HSE06 gap, against a film of Hf0.5Zr0.5O2: 6% too high on 1 value (mark 10%). This met our marks."], "members": [{"member": "Al", "note": "No value, as the polar phase relaxed to a structure nearer to the tetragonal phase."}, {"member": "Y", "note": "The polar phase isn't kept in r²SCAN.", "r²SCAN+rVV10": 4.12, "PBEsol": 3.69, "LDA": 3.66, "HSE06": 5.24}, {"member": "La", "note": "Its own record lists a doubt. The cell that is listed as the polar phase is strongly distorted, and lies 31% of the way to the tetragonal phase.", "r²SCAN+rVV10": 4.11, "r²SCAN": 4.16, "PBEsol": 3.69, "LDA": 3.63, "HSE06": 5.22}, {"member": "Gd", "note": "The polar phase isn't kept in r²SCAN.", "r²SCAN+rVV10": 4.09, "PBEsol": 3.68, "LDA": 3.64, "HSE06": 5.22}, {"member": "Ga", "note": "The polar phase isn't kept in r²SCAN and PBEsol. Its own record lists a doubt. The cell that is listed as the polar phase is strongly distorted, and lies 28% of the way to the tetragonal phase.", "r²SCAN+rVV10": 4.25, "LDA": 3.74, "HSE06": 5.39}, {"member": "Sc", "r²SCAN+rVV10": 4.02, "r²SCAN": 4.09, "PBEsol": 3.61, "LDA": 3.58, "HSE06": 5.17}], "agreement": {"margin": 0.03, "all methods": {"on_each_member's_sign": {"agree": 5, "disagree": 0}, "on_each_pair's_order": {"agree": 7, "disagree": 0, "too_close_to_tell": 3}}, "LDA against r²SCAN+rVV10": {"on_each_member's_sign": {"agree": 5, "disagree": 0}, "on_each_pair's_order": {"agree": 7, "disagree": 0, "too_close_to_tell": 3}, "mean_difference": -0.468, "mean_absolute_difference_as_percent_of_the_mean_size": 11.4, "mean_absolute_difference_in_changes_between_members_as_percent_of_their_mean_size": 34.7}, "HSE06 against r²SCAN+rVV10": {"on_each_member's_sign": {"agree": 5, "disagree": 0}, "on_each_pair's_order": {"agree": 7, "disagree": 0, "too_close_to_tell": 3}, "mean_difference": 1.13, "mean_absolute_difference_as_percent_of_the_mean_size": 27.4, "mean_absolute_difference_in_changes_between_members_as_percent_of_their_mean_size": 20.4}, "PBEsol against r²SCAN+rVV10": {"on_each_member's_sign": {"agree": 4, "disagree": 0}, "on_each_pair's_order": {"agree": 3, "disagree": 0, "too_close_to_tell": 3}, "mean_difference": -0.417, "mean_absolute_difference_as_percent_of_the_mean_size": 10.2, "mean_absolute_difference_in_changes_between_members_as_percent_of_their_mean_size": 21.9}, "r²SCAN against r²SCAN+rVV10": {"on_each_member's_sign": {"agree": 2, "disagree": 0}, "on_each_pair's_order": {"agree": 1, "disagree": 0}, "mean_difference": 0.06, "mean_absolute_difference_as_percent_of_the_mean_size": 1.5, "mean_absolute_difference_in_changes_between_members_as_percent_of_their_mean_size": 22.2}}}, {"quantity": "the barrier to uniform reversal across the cation planes, in meV per formula unit", "methods_and_checks": ["DFT, from structures that the learned potential PET-MAD proposed. Each semilocal functional has its own relaxations, and any other method is a single point on those of r²SCAN+rVV10. A film is a bulk cell, strained from its own composition's stress-free polar phase. A barrier is its top over the starting state, so it leaves out the larger climb from any lower structure on the way. Barriers have no measured values. The nearest checks against measurements follow, for r²SCAN+rVV10. The steepest slope of a uniform reversal's energy against its polarisation, on the route where it's least, against the coercive fields along c of (111) HfO2 films with Ce, Y or Zr: 7.7 times as large on 5 values (mark 50%). This missed our marks. Films switch by nuclei and moving walls."], "members": [{"member": "Al", "note": "No value, as the polar phase relaxed to a structure nearer to the tetragonal phase."}, {"member": "Y", "note": "The polar phase isn't kept in r²SCAN.", "r²SCAN+rVV10": 172.9, "PBEsol": 169.2, "LDA": 164.8, "HSE06": 199.7}, {"member": "La", "note": "Its own record lists a doubt. The cell that is listed as the polar phase is strongly distorted, and lies 31% of the way to the tetragonal phase. On the route across the cation planes, in r²SCAN+rVV10, r²SCAN, PBEsol and LDA, an atom ends on another site than its own, as when it fills a vacancy. That hop is part of the route's energies and of the charge that it moves. In PBEsol the band across the cation planes settled on another way than in r²SCAN+rVV10, so its top (164.6 meV per formula unit) isn't counted as this route's barrier.", "r²SCAN": 175.6, "LDA": 165.8, "HSE06": 191.4}, {"member": "Gd", "note": "The polar phase isn't kept in r²SCAN.", "r²SCAN+rVV10": 168.8, "PBEsol": 166.2, "LDA": 161.4, "HSE06": 197.0}, {"member": "Ga", "note": "The polar phase isn't kept in r²SCAN and PBEsol. Its own record lists a doubt. The cell that is listed as the polar phase is strongly distorted, and lies 28% of the way to the tetragonal phase. On the route across the cation planes, in r²SCAN+rVV10 and LDA, an atom ends on another site than its own, as when it fills a vacancy. That hop is part of the route's energies and of the charge that it moves.", "LDA": 154.1, "HSE06": 204.0}, {"member": "Sc", "note": "Its own record lists a doubt. In r²SCAN the band across the cation planes settled on another way than in r²SCAN+rVV10, so its top (169.6 meV per formula unit) isn't counted as this route's barrier. In PBEsol the band across the cation planes settled on another way than in r²SCAN+rVV10, so its top (153.2 meV per formula unit) isn't counted as this route's barrier.", "r²SCAN+rVV10": 179.6, "LDA": 172.4, "HSE06": 208.6}]}, {"quantity": "the barrier on the lowest free path found, in meV per formula unit", "methods_and_checks": ["DFT, from structures that the learned potential PET-MAD proposed. Each semilocal functional has its own relaxations, and any other method is a single point on those of r²SCAN+rVV10. A film is a bulk cell, strained from its own composition's stress-free polar phase. A barrier is its top over the starting state, so it leaves out the larger climb from any lower structure on the way. On a free path the rows of atoms needn't reverse in step, so its barrier depends on the cell's size. The main method is r²SCAN+rVV10. The other methods have only the saddle that is highest in the main one. Barriers have no measured values. The nearest checks against measurements follow, for r²SCAN+rVV10. The steepest slope of a uniform reversal's energy against its polarisation, on the route where it's least, against the coercive fields along c of (111) HfO2 films with Ce, Y or Zr: 7.7 times as large on 5 values (mark 50%). This missed our marks. Films switch by nuclei and moving walls."], "members": [{"member": "Al", "note": "No value, as the polar phase relaxed to a structure nearer to the tetragonal phase."}, {"member": "Y", "note": "The polar phase isn't kept in r²SCAN. Not every route had a reversed state to search towards. Its own record lists a doubt. In LDA no saddle was found near the free path's top, so it has no value there.", "r²SCAN+rVV10": 29.5, "PBEsol": 28.7, "HSE06": 28.0}, {"member": "La", "note": "No value, for a reason that its own record gives."}, {"member": "Gd", "note": "The polar phase isn't kept in r²SCAN. Not every route had a reversed state to search towards. Its own record lists a doubt. In PBEsol and LDA no saddle was found near the free path's top, so it has no value there.", "r²SCAN+rVV10": 30.0, "HSE06": 28.1}, {"member": "Ga", "note": "The polar phase isn't kept in r²SCAN and PBEsol. Not every route had a reversed state to search towards. The free path began as the route across the cation planes. Its own record lists a doubt. The cell that is listed as the polar phase is strongly distorted, and lies 28% of the way to the tetragonal phase. On the route across the cation planes, in r²SCAN+rVV10 and LDA, an atom ends on another site than its own, as when it fills a vacancy. That hop is part of the route's energies and of the charge that it moves.", "LDA": 57.2, "HSE06": 61.3}, {"member": "Sc", "r²SCAN+rVV10": 20.6, "r²SCAN": 18.9, "PBEsol": 18.6, "LDA": 18.4, "HSE06": 18.4}]}, {"quantity": "the polarisation that reverses across the cation planes, in μC/cm²", "methods_and_checks": ["DFT, from structures that the learned potential PET-MAD proposed. Each semilocal functional has its own relaxations, and any other method is a single point on those of r²SCAN+rVV10. A film is a bulk cell, strained from its own composition's stress-free polar phase. The nearest checks against measurements follow, for r²SCAN+rVV10. The polarisation by the tetragonal route, against spontaneous ones inferred from Y-doped HfO2 films: 12% off on 3 values (mark 20%). This met our marks. That polarisation, against √3 times the remanent one of (111) HfO2 films with Ce, Y or Zr: 2.1 times as large on 5 values (mark 20%); the changes are 46% off; 2 of 2 go the right way. This missed our marks. A remanent value counts only the part of a film that is polar and switches."], "members": [{"member": "Al", "note": "No value, as the polar phase relaxed to a structure nearer to the tetragonal phase."}, {"member": "Y", "note": "The polar phase isn't kept in r²SCAN.", "r²SCAN+rVV10": 70.3, "PBEsol": 70.1, "LDA": 69.5}, {"member": "La", "note": "Its own record lists a doubt. The cell that is listed as the polar phase is strongly distorted, and lies 31% of the way to the tetragonal phase. On the route across the cation planes, in r²SCAN+rVV10, r²SCAN, PBEsol and LDA, an atom ends on another site than its own, as when it fills a vacancy. That hop is part of the route's energies and of the charge that it moves.", "PBEsol": 78.2, "LDA": 76.7}, {"member": "Gd", "note": "The polar phase isn't kept in r²SCAN.", "r²SCAN+rVV10": 69.6, "PBEsol": 69.4, "LDA": 69.1}, {"member": "Ga", "note": "The polar phase isn't kept in r²SCAN and PBEsol. Its own record lists a doubt. The cell that is listed as the polar phase is strongly distorted, and lies 28% of the way to the tetragonal phase. On the route across the cation planes, in r²SCAN+rVV10 and LDA, an atom ends on another site than its own, as when it fills a vacancy. That hop is part of the route's energies and of the charge that it moves.", "LDA": 76.7}, {"member": "Sc", "r²SCAN+rVV10": 75.0, "r²SCAN": 77.1, "PBEsol": 75.3, "LDA": 72.6}]}]}